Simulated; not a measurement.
{"formula": "AgMoO3F", "space_group": "P2_1/m", "property": "large polarons", "method": {"name": "r²SCAN, by Fröhlich's model and Feynman's solution of it, from the band masses, the Born charges and the vibrations at Γ", "program": "dft", "known_error": "In our tests on six simple semiconductors and halides, the electrons' coupling lay within 20% of the value that follows from measurements in five (listed by Devreese, arXiv:cond-mat/0004497) and was half of it in CuCl (whose measured phonon we took from memory), and holes, edges of d or f bands and compounds of Pb, Bi or Po weren't tested."}, "notes": ["Masses are in electron masses, at the polar phonons' energy from each band edge, and α is the Fröhlich coupling. The model leaves out short-range forces, which can trap a carrier whatever its α.", "Here k is in the reciprocal vectors of the cell that is given.", "The remaining notes are on the crystal's structure and ground state.", "r²SCAN puts Cu's and Ag's filled d levels too high, so such a compound's gap is typically 0.8 to 1.5 eV too narrow, and can close."], "caution": "Some of these results are doubtful; see the notes after them.", "structure": {"cell": {"a": 6.751, "b": 3.692, "c": 7.683, "beta": 117.95}, "sites": [["Ag", "2e", 0.0843, 0.25, 0.1806], ["Mo", "2e", 0.4271, 0.25, 0.7841], ["O", "2e", 0.2874, 0.25, 0.5348], ["O", "2e", 0.5695, 0.25, 0.1394], ["O", "2e", 0.7096, 0.25, 0.8331], ["F", "2e", 0.1407, 0.25, 0.8147]], "relaxed_in": "r²SCAN", "starting_structure": "a guess, made by putting other elements into another crystal's structure, and relaxing or resizing it with learned potentials"}, "values": {"electron_frohlich_coupling": 3.42, "electron_polaron_binding_meV": 175, "electron_polaron_mass_m_e": 4.2, "hole_frohlich_coupling": null, "hole_polaron_binding_meV": null, "hole_polaron_mass_m_e": null, "mean_longitudinal_polar_phonon_meV": 49}, "ground_state": {"method": "r²SCAN", "program": "dft", "energy_above_hull_meV_per_atom": 0, "magnetic_order": "none"}, "notes_on_the_results": {"notes": ["ε∞ is 4.89 and ε₀ is 15.6, and 1/ε∞ − 1/ε₀, as a mean over directions, is 0.134. The longitudinal polar modes that screen most lie between 12 and 102 meV. One mean stands for them only roughly.", "Electrons, at the zone-boundary point k = (0.5, 0, 0): the conductivity mass is 1.6, and α uses ⟨√m⟩² = 2.0. Summed over the polar modes, α is 3.42, and with a mean phonon of 49 meV the length √(ħ/2mω) is 6.3 Å. The polaron is bound by 175 meV, and its mass is 4.2. With the band's anisotropy, the coupling is taken to add to the polaron's mass as α = 4.07 would in a round band. By direction and band, the masses run from about 0.78 to 5.5 or more, so one mass stands for them only roughly.", "Holes, at a point near k = (0.5, 0.05, −0.5): the conductivity mass is 2.0, and α uses ⟨√m⟩² = 3.3. Summed over the polar modes, α is 4.46, and with a mean phonon of 49 meV the length √(ħ/2mω) is 4.8 Å. The polaron is bound by 235 meV, and its mass is 19. With the band's anisotropy, the coupling is taken to add to the polaron's mass as α = 6.45 would in a round band. By direction and band, the masses run from about 0.78 to 16 or more, so one mass stands for them only roughly. The polaron's mass is unsure, since at so strong a coupling it rises steeply with any error in α, and the carrier may trap itself. None of these numbers for the holes counts as a value, since in r²SCAN another valley at a point near k = (0, 0.28, 0), or a flat stretch of the band, lies within 0.05 eV of their edge, and the model leaves that out.", "The remaining notes are on the crystal's structure and ground state.", "The crystal's relaxation moved far from the starting structure."]}, "run_times": {"this_property": ["r²SCAN DFPT Γ-point phonons, permittivity and Born charges with their ground state (12 atoms, 96 k-points, further k-points of its own for the field's response): 89 s on 16 vCPUs (Intel Xeon).", "r²SCAN single point with band energies, 2 runs (12 atoms, 54 k-points): 8 s (bands at 105 k-points) and 14 s (bands at 197 k-points) on 16 vCPUs (Intel Xeon).", "r²SCAN single point with band energies, 4 runs (12 atoms, 54 k-points): from 10 s to 10 s (both of those: bands at 15 k-points) on 4 vCPUs (Intel Xeon), summing to 40 s.", "Together these used 32 vCPU-minutes."]}}